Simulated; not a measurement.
{"material": "amorphous SiO₂/largely crystalline HfO₂ with an oxide layer of Sr, at 3.6×10¹⁴ cations/cm²", "family": "thinner and thicker dipole layers between amorphous silica and largely crystalline hafnia", "design": {"dopant": "Sr", "codopant": null, "share": 50, "cations": 4}, "added_cations_1e14_per_cm2": {"Sr": 3.63}, "method": "Learned potentials made this structure. NEP89 quenched the two films, and PET-MAD relaxed them, and then, with every mass set to 25 u, melted the middle of the stack at 5000 K, held it at 3200 K for 4.5 ps, cooled it to 1400 K in 9 ps and then to 100 K, and relaxed it. r²SCAN at 500 eV (PAW, Γ point, dipole correction) then relaxed it for up to 12 steps, towards 0.12 eV/Å. Atoms tagged 0 stayed where the potentials put them, and those tagged 2 moved as one body. The undoped stacks' and crystalline oxides' values were calculated beforehand in the DFT code, with the same PAW files. A threshold shift is the vacuum step of a blank, which is the same stack with a layer of HfO₂, less this stack's. The blank's layer has as many cations as this one. What HSE06 adds to the blank is taken from a blank with eight. No cell was tested for whether bonds still join the silica to the hafnia.", "check_against_measurements": "At this dose the method failed its check. With La, Al and Y, mean shifts from the blank were 0.165 V off, where predicting no shift gives 0.166, though the three came out in the measured order. From the stack with no layer, which wasn't the check's zero, they were 0.05 V off. The measured values were interpolated or scaled from other doses, and the other elements and quantities are unchecked at this one. Measured with Sr alone, in other stacks: the most negative of five caps of unknown dose (Kirsch et al., Applied Physics Letters, 2008), whose shifts were 0.25 to 0.6 V in size (Sivasubramani et al., VLSI Symposium 2007).", "limits": "There is no silicon channel, gate metal or fixed charge, and the layer was put at the interface by hand. The potentials have no explicit long-range electrostatics. PET-MAD's energies favour large dipoles more than r²SCAN's do, so it probably exaggerates differences between layers. The slab's free faces can set its gap. The melt's height is fixed by an assumed volume for each oxide, which the added thickness mostly repeats.", "note": "This is one small glass. Its step scatters from glass to glass by 0.6 to 1.2 V, depending on the layer, so only the mean of many is a prediction. A state's shares are as the DFT code divides it among the atoms, and another division would give other shares.", "zero_of_the_shifts": "The blank only adds HfO₂ to HfO₂, which should shift nothing, yet its vacuum step lies 0.21 ± 0.05 V from that of the stack with no layer, for an unknown cause. So the zero of these shifts is unsure by about that much, and those from the blank were mostly more negative than the measured ones.", "threshold_shift_of_all_cells_V": {"mean": -0.639, "standard_error": 0.076, "cells": 128, "mean_from_the_stack_with_no_layer": -0.425}, "r2SCAN": {"vacuum_step_hafnia_less_silica_eV": -0.482, "slab_gap_eV": 4.17, "highest_filled_state_shares": {"O": 0.95, "Si": 0.0, "Hf": 0.04, "Sr": 0.01}, "lowest_empty_state_shares": {"O": 0.54, "Si": 0.09, "Hf": 0.05, "Sr": 0.32}, "threshold_shift_V": -0.861, "largest_force_left_eV_per_angstrom": 0.089, "dopants": {"Sr": {"effective_coordination_number": 4.65, "oxygen_bond_angstrom": 2.531, "share_of_its_oxygens_on_Si": 0.53, "share_of_its_oxygens_on_Hf": 0.59}}, "Si_O_Si_bridges": 44, "oxygens_on_one_Si": 8, "O_O_bonds": 0}, "structure_from_the_learned_potentials": {"cell_angstrom": [10.5, 10.5, 28.0], "elements": "O O O O O Si Si O Si Si Si O Si Si O O O Si O Si Si O O Si Si Si O O O O O Si O O O O O O O O Si O O O Si O O O O O O O O Si O O O Si Si O Si Si Si O Si O Si O O O O O Hf O O O Hf O Hf O O O O O O O Hf O O O Hf Hf O O O O Hf O O O O O O Hf Hf O Hf O Hf O O Hf O O Hf Hf O O Hf O Hf O Hf O Hf O Hf O O Hf O Hf O O Hf O O O O O O O Hf Hf Sr O O Sr O Sr Sr O", "tags": "10101100000011110010110100110001001100111010000101011100101101001011011021122222121211221221222121211111111222211122211221121112221212122121121111111111", "positions_angstrom": [[9.946, 7.373, 10.174], [6.463, 9.793, 5.47], [9.929, 6.054, 12.537], [7.145, 3.904, 5.851], [6.026, 8.631, 12.776], [9.29, 0.864, 9.196], [5.062, 9.721, 6.308], [4.737, 3.018, 6.394], [2.286, 0.317, 6.388], [1.471, 7.931, 7.657], [6.609, 5.971, 8.743], [3.157, 4.156, 8.124], [2.727, 5.788, 11.856], [0.194, 4.779, 13.314], [1.451, 8.357, 9.219], [4.294, 5.398, 11.98], [5.326, 6.929, 8.369], [5.747, 4.28, 6.586], [2.621, 7.296, 12.391], [3.699, 2.698, 7.584], [0.294, 8.751, 10.256], [5.453, 3.36, 10.827], [3.79, 0.089, 5.752], [5.761, 4.833, 11.559], [8.681, 3.822, 6.419], [6.807, 9.943, 8.738], [9.907, 10.064, 9.909], [3.212, 9.844, 12.821], [4.597, 8.189, 6.198], [6.177, 4.528, 8.137], [0.676, 4.201, 8.763], [4.176, 2.466, 10.335], [8.748, 3.639, 8.039], [8.982, 10.395, 5.531], [1.718, 4.804, 12.67], [6.512, 5.748, 10.367], [1.889, 9.407, 7.1], [8.011, 6.479, 8.023], [9.598, 2.301, 10.003], [7.648, 0.816, 9.167], [2.174, 4.366, 9.39], [4.516, 2.015, 8.803], [2.63, 1.789, 13.793], [9.978, 0.842, 7.747], [9.97, 1.032, 6.131], [5.452, 10.163, 7.847], [8.366, 7.775, 5.708], [2.708, 3.189, 10.386], [2.732, 6.909, 7.405], [0.893, 9.094, 11.704], [0.962, 0.732, 5.524], [1.27, 8.753, 14.225], [3.999, 1.267, 11.372], [2.026, 8.732, 12.809], [9.45, 2.54, 5.772], [2.49, 1.681, 7.261], [8.051, 7.517, 11.772], [7.912, 9.303, 6.049], [7.204, 8.979, 11.705], [6.643, 9.119, 10.125], [9.066, 6.73, 6.763], [9.131, 6.429, 11.186], [4.341, 6.862, 7.059], [4.889, 5.607, 6.154], [3.669, 0.921, 12.924], [9.337, 5.275, 6.081], [9.687, 3.832, 9.329], [5.083, 0.872, 13.714], [0.046, 7.358, 7.093], [2.298, 5.718, 10.263], [9.087, 4.929, 10.39], [7.828, 9.237, 7.683], [9.771, 9.147, 20.99], [1.95, 1.926, 18.062], [6.682, 4.485, 12.807], [0.384, 0.397, 20.71], [7.103, 7.396, 22.081], [5.952, 2.147, 22.52], [4.512, 2.145, 21.0], [3.143, 9.138, 22.462], [4.594, 9.323, 18.841], [0.699, 5.647, 22.526], [9.725, 2.119, 18.897], [5.952, 5.65, 22.52], [4.283, 5.537, 18.865], [7.064, 4.93, 18.3], [7.104, 3.897, 22.086], [3.142, 5.641, 22.474], [1.888, 9.681, 18.22], [0.385, 3.895, 20.713], [9.769, 2.147, 20.993], [4.71, 7.383, 18.12], [3.106, 0.395, 20.515], [5.632, 3.895, 20.704], [3.143, 2.137, 22.479], [0.499, 7.891, 16.616], [9.77, 5.647, 20.989], [3.597, 0.359, 16.401], [0.7, 2.144, 22.53], [8.795, 3.556, 16.671], [3.872, 8.498, 15.149], [1.523, 5.201, 17.898], [0.834, 3.23, 15.911], [2.436, 2.069, 15.805], [10.381, 4.907, 16.644], [6.802, 1.664, 17.971], [7.289, 10.271, 17.536], [5.633, 7.393, 20.695], [4.515, 5.643, 21.0], [3.109, 7.383, 20.514], [8.391, 2.15, 22.458], [3.516, 0.518, 18.413], [7.973, 10.308, 12.178], [2.882, 7.561, 17.433], [1.852, 7.392, 22.099], [1.85, 3.892, 22.106], [8.36, 3.897, 20.501], [10.1, 9.083, 18.918], [7.924, 6.687, 18.062], [8.359, 0.401, 20.501], [7.1, 0.397, 22.083], [9.811, 6.041, 18.696], [0.232, 0.447, 18.094], [8.391, 9.147, 22.451], [3.063, 3.926, 18.343], [4.331, 2.269, 18.94], [5.336, 9.507, 14.392], [3.107, 3.884, 20.522], [0.701, 9.144, 22.527], [4.516, 9.143, 20.992], [8.684, 6.274, 16.3], [1.852, 0.393, 22.101], [1.006, 0.438, 16.065], [0.388, 7.397, 20.705], [7.977, 3.144, 18.441], [5.952, 9.147, 22.513], [8.392, 5.651, 22.453], [9.085, 0.215, 16.955], [8.362, 7.395, 20.498], [3.728, 3.513, 16.484], [6.736, 9.856, 15.715], [5.63, 0.397, 20.698], [2.204, 9.095, 16.068], [1.013, 7.527, 18.439], [6.11, 4.733, 15.743], [0.265, 5.514, 14.773], [9.853, 3.417, 13.209], [9.663, 1.765, 15.062], [7.06, 8.478, 18.334], [7.753, 2.318, 11.936], [9.554, 7.705, 14.574], [5.89, 6.783, 16.737]]}, "structure_after_r2SCAN": {"cell_angstrom": [10.5, 10.5, 28.0], "elements": "O O O O O Si Si O Si Si Si O Si Si O O O Si O Si Si O O Si Si Si O O O O O Si O O O O O O O O Si O O O Si O O O O O O O O Si O O O Si Si O Si Si Si O Si O Si O O O O O Hf O O O Hf O Hf O O O O O O O Hf O O O Hf Hf O O O O Hf O O O O O O Hf Hf O Hf O Hf O O Hf O O Hf Hf O O Hf O Hf O Hf O Hf O Hf O O Hf O Hf O O Hf O O O O O O O Hf Hf Sr O O Sr O Sr Sr O", "tags": "10101100000011110010110100110001001100111010000101011100101101001011011021122222121211221221222121211111111222211122211221121112221212122121121111111111", "positions_angstrom": [[10.124, 7.308, 10.348], [6.463, 9.793, 5.47], [9.818, 5.884, 12.627], [7.145, 3.904, 5.851], [6.098, 8.623, 12.774], [9.305, 0.829, 9.2], [5.062, 9.721, 6.308], [4.737, 3.018, 6.394], [2.286, 0.317, 6.388], [1.471, 7.931, 7.657], [6.609, 5.971, 8.743], [3.157, 4.156, 8.124], [2.752, 5.698, 11.758], [0.221, 4.577, 13.207], [1.467, 8.364, 9.207], [4.304, 5.295, 11.974], [5.326, 6.929, 8.369], [5.747, 4.28, 6.586], [2.607, 7.208, 12.219], [3.699, 2.698, 7.584], [0.354, 8.749, 10.29], [5.448, 3.286, 10.84], [3.79, 0.089, 5.752], [5.776, 4.769, 11.54], [8.681, 3.822, 6.419], [6.807, 9.943, 8.738], [9.901, 10.002, 9.881], [3.363, 9.66, 12.813], [4.597, 8.189, 6.198], [6.177, 4.528, 8.137], [0.676, 4.201, 8.763], [4.169, 2.405, 10.336], [8.748, 3.639, 8.039], [8.982, 10.395, 5.531], [1.665, 4.687, 12.421], [6.495, 5.702, 10.353], [1.889, 9.407, 7.1], [8.011, 6.479, 8.023], [9.622, 2.272, 9.987], [7.659, 0.811, 9.164], [2.178, 4.314, 9.379], [4.516, 2.015, 8.803], [2.617, 1.529, 13.654], [9.978, 0.842, 7.747], [9.97, 1.032, 6.131], [5.452, 10.163, 7.847], [8.366, 7.775, 5.708], [2.695, 3.115, 10.362], [2.732, 6.909, 7.405], [1.023, 9.216, 11.673], [0.962, 0.732, 5.524], [1.349, 8.486, 14.134], [4.032, 1.13, 11.285], [2.108, 8.629, 12.736], [9.45, 2.54, 5.772], [2.49, 1.681, 7.261], [8.05, 7.462, 11.684], [7.912, 9.303, 6.049], [7.243, 8.942, 11.687], [6.644, 9.114, 10.115], [9.066, 6.73, 6.763], [9.163, 6.371, 11.23], [4.341, 6.862, 7.059], [4.889, 5.607, 6.154], [3.76, 0.758, 12.839], [9.337, 5.275, 6.081], [9.695, 3.809, 9.325], [5.156, 0.773, 13.652], [0.046, 7.358, 7.093], [2.407, 5.689, 10.156], [9.102, 4.916, 10.368], [7.828, 9.237, 7.683], [10.138, 8.536, 20.779], [2.254, 1.352, 17.895], [6.756, 4.419, 12.745], [0.751, -0.214, 20.499], [7.47, 6.786, 21.87], [6.318, 1.536, 22.309], [4.879, 1.534, 20.789], [3.51, 8.528, 22.251], [4.93, 8.784, 18.62], [1.066, 5.037, 22.315], [10.019, 1.536, 18.666], [6.319, 5.04, 22.309], [4.643, 4.952, 18.664], [7.417, 4.512, 18.222], [7.471, 3.287, 21.875], [3.509, 5.031, 22.263], [2.182, 9.105, 18.035], [0.752, 3.285, 20.502], [10.136, 1.537, 20.782], [5.106, 6.809, 17.928], [3.473, -0.215, 20.304], [5.999, 3.284, 20.493], [3.51, 1.527, 22.268], [0.858, 7.229, 16.492], [10.137, 5.037, 20.778], [3.864, -0.215, 16.125], [1.067, 1.534, 22.319], [9.055, 3.132, 16.463], [4.008, 7.982, 14.852], [1.904, 4.715, 17.746], [1.059, 2.773, 15.797], [2.629, 1.583, 15.697], [10.709, 4.476, 16.513], [7.147, 1.204, 17.874], [7.529, 9.78, 17.497], [6.0, 6.783, 20.484], [4.882, 5.032, 20.788], [3.476, 6.772, 20.303], [8.758, 1.54, 22.247], [3.804, -0.06, 18.206], [8.064, 10.256, 12.113], [3.268, 7.033, 17.26], [2.219, 6.782, 21.888], [2.217, 3.281, 21.895], [8.726, 3.286, 20.29], [10.4, 8.436, 18.712], [8.335, 6.221, 18.059], [8.726, -0.21, 20.29], [7.467, -0.213, 21.872], [10.185, 5.408, 18.546], [0.479, -0.158, 17.906], [8.758, 8.537, 22.24], [3.417, 3.377, 18.165], [4.662, 1.655, 18.73], [5.312, 9.363, 14.429], [3.474, 3.274, 20.311], [1.068, 8.534, 22.316], [4.883, 8.533, 20.781], [8.962, 5.821, 16.224], [2.219, -0.218, 21.89], [1.225, -0.07, 15.957], [0.754, 6.787, 20.494], [8.311, 2.683, 18.257], [6.319, 8.536, 22.302], [8.758, 5.04, 22.242], [9.31, -0.459, 16.754], [8.728, 6.784, 20.287], [3.949, 2.932, 16.318], [6.768, 9.496, 15.735], [5.997, -0.214, 20.487], [2.458, 8.524, 15.915], [1.459, 6.91, 18.307], [6.9, 4.491, 15.367], [0.504, 5.174, 14.678], [9.87, 3.216, 13.121], [9.918, 1.325, 14.872], [7.331, 7.938, 18.217], [7.75, 2.197, 11.888], [9.717, 7.467, 14.708], [6.181, 6.338, 16.465]]}, "run_times": ["melt and quench of 2 cells with the learned potential PET-MAD, 64 runs (152 atoms): 2,214 to 6,472 s each on 4 vCPUs (AMD EPYC, Intel Xeon).", "r²SCAN relaxation, 128 runs (152 atoms): 79 to 532 s each on 16 vCPUs (AMD EPYC, Intel Xeon).", "HSE06 single point, 4 runs (152 atoms): 392 to 471 s each on 16 vCPUs (AMD EPYC)."]}